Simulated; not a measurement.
{"formula": "C6H6BBrO2", "space_group": "P-1", "property": "spin–orbit splittings at the band edges", "method": {"name": "r²SCAN with spin–orbit coupling", "program": "dft", "known_error": "In our tests on 11 semiconductors with no atom heavier than tellurium, r²SCAN's split-off energies were typically 5% under the measured ones (in Carrier and Wei, arXiv:cond-mat/0403409), while its gaps are usually too narrow, and its spin splittings have had only one test against measurement (Sakano et al., arXiv:1205.3005)."}, "notes": ["The bands, and so the gap, were made self-consistent with spin–orbit coupling, with no atom moved.", "The crystal has an inversion, which with time reversal keeps every level twofold, so no band's spins are split.", "Coordinates of k are in the reciprocal axes of the conventional cell.", "The remaining notes are on the crystal's structure and ground state.", "In a crystal of molecules, the gap in r²SCAN+rVV10 was typically 35 to 45% narrower than by G₀W₀ in our tests."], "structure": {"cell": {"a": 4.863, "b": 6.94, "c": 10.387, "alpha": 96.93, "beta": 90.74, "gamma": 96.29}, "sites": [["C", "2i", 0.0171, 0.3959, 0.3017], ["C", "2i", 0.0375, 0.7355, 0.1758], ["C", "2i", 0.1582, 0.4228, 0.864], ["C", "2i", 0.1628, 0.5888, 0.8016], ["C", "2i", 0.2159, 0.5572, 0.3362], ["C", "2i", 0.2283, 0.724, 0.2744], ["H", "2i", 0.041, 0.8658, 0.1275], ["H", "2i", 0.2355, 0.0835, 0.4957], ["H", "2i", 0.3021, 0.4166, 0.9433], ["H", "2i", 0.3648, 0.5496, 0.4137], ["H", "2i", 0.3947, 0.8499, 0.6083], ["H", "2i", 0.3876, 0.844, 0.3023], ["B", "2i", 0.0158, 0.2206, 0.3834], ["O", "2i", 0.2168, 0.896, 0.59], ["O", "2i", 0.2604, 0.1855, 0.4371], ["Br", "2i", 0.4172, 0.8084, 0.8725]], "relaxed_in": "r²SCAN+rVV10", "starting_structure": "a measured one from the Crystallography Open Database"}, "values": {"r²SCAN_gap_without_the_coupling_eV": 3.85, "r²SCAN_gap_with_the_coupling_eV": 3.85, "valence_top_at": "near k = (0.5, −0.46, 0.46)", "conduction_bottom_at": "near k = (−0.5, 0.42, 0.21)", "valence_spin_splitting_meV": 0, "valence_spin_splitting_coefficient_α_eV_Å": 0, "conduction_spin_splitting_meV": 0, "conduction_spin_splitting_coefficient_α_eV_Å": 0}, "ground_state": {"method": "r²SCAN+rVV10", "program": "dft", "energy_above_hull_meV_per_atom": 187, "magnetic_order": "none"}, "notes_on_the_results": {"notes": ["Without the coupling, neither edge is a threefold level that lies clear of the other bands, so no split-off energy is given.", "The remaining notes are on the crystal's structure and ground state.", "Its volume ends 7% smaller than in the measured structure from which it began. The calculation leaves out thermal and zero-point expansion."]}, "run_times": {"this_property": ["r²SCAN single point, 2 runs (32 atoms): 6 s (30 k-points) and 13 s (120 k-points) on 16 vCPUs (AMD EPYC).", "r²SCAN single point with band energies, 2 runs (32 atoms, 30 k-points): 10 s (bands at 46 k-points) and 12 s (bands at 108 k-points) on 16 vCPUs (AMD EPYC).", "r²SCAN+SOC single point with band energies (32 atoms, 30 k-points, with a search for the band edges over many further k-points): 55 s on 16 vCPUs (Intel Xeon).", "Together these used 26 vCPU-minutes."]}}